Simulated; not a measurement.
{"formula": "Cd3BeTe4", "space_group": "I-42m", "property": "point defect", "of": {"defect": "Be vacancy"}, "method": {"name": "r²SCAN+rVV10 supercell at one k-point, searched from several starting structures in PBEsol, corrected for its size, and set against HSE06's band edges", "program": "VASP 6.6.1, with our DFT code for the band edges and the permittivity, and pydefect 0.10.1 for the correction"}, "notes": ["Charges from +2 to −2 were calculated, in a supercell of 48 atoms whose images lie 11.8 Å apart. There, at one mean-value k-point, away from Γ, VASP relaxed 24 defect structures with PBEsol, and then, with r²SCAN+rVV10, the best at each charge that the defect held. A relaxation stops, often at its first step in the second functional, once it is predicted to gain under 4 meV more in the first or 8 meV in the second, and that gain is counted. One that runs out of steps may have up to 50 meV left. The size correction (after Kumagai and Oba) uses a static permittivity of 10.1 to 10.4 by axis.", "At a charge of 0 or above, the vacancy's holes can bond the anions around it in many ways. So further starting structures brought those anions together, or moved one towards the empty site. The most promising new structures, if any, were also relaxed in r²SCAN+rVV10, and count where it finds them clearly lower. A still lower one isn't ruled out.", "The remaining notes are on the crystal's structure and ground state.", "The gap in r²SCAN+rVV10 is typically 20 to 30% too narrow, by our tests.", "With spin–orbit coupling a gap in r²SCAN+rVV10 is usually too narrow, so it needn't be nearer the real one than the gap without."], "caution": "Some of these results are doubtful; see the notes after them.", "structure": {"cell": {"a": 6.305, "c": 12.496}, "sites": [["Cd", "2a", 0, 0, 0], ["Cd", "4d", 0, 0.5, 0.25], ["Be", "2b", 0, 0, 0.5], ["Te", "8i", 0.2248, 0.2248, 0.3857]], "relaxed_in": "r²SCAN+rVV10", "starting_structure": "a calculated one from the Alexandria database"}, "values": {"host_band_gap_eV": 2.07, "stable_charges": [0, -1, -2], "transition_levels": [{"charges": "0/-1", "above_valence_band_eV": 0.39, "below_conduction_band_eV": 1.68}, {"charges": "-1/-2", "above_valence_band_eV": 0.55, "below_conduction_band_eV": 1.52}], "formation_energy_with_fermi_level_at_valence_band_top_eV": {"+2": 1.68, "0": 1.68, "-1": 2.06, "-2": 2.61}, "formation_energy_with_fermi_level_in_mid_gap_eV": 0.54, "growth_for_these_energies": {"favours_the_defect": "most", "chemical_potentials_from_elements_at_0_K_eV": {"Be": -0.92}, "in_equilibrium_with": ["the phases into which the crystal would decompose, in its place", "elemental Te", "solid BeTe from the Materials Project"]}, "opposite_growth": {"chemical_potentials_from_elements_at_0_K_eV": {"Be": 0.0}, "in_equilibrium_with": ["the phases into which the crystal would decompose, in its place", "elemental Be"], "adds_to_formation_energy_eV": 0.92}, "unpaired_electrons": {"0": 0, "-1": 1, "-2": 0}}, "ground_state": {"method": "r²SCAN+rVV10", "program": "our DFT code", "energy_above_hull_meV_per_atom": 15, "magnetic_order": "none"}, "notes_on_the_results": {"notes": ["Aligned by the mean electrostatic potential, HSE06's valence-band top lies 0.23 eV below r²SCAN+rVV10's, and its conduction-band bottom 0.16 eV above r²SCAN+rVV10's, whose gap is 1.67 eV with the supercell's settings. These values leave out spin–orbit coupling, which narrows the ground state's gap by 0.27 eV. Unless it is said below, a deep level stays put while those edges move, so its depth changes by that edge's shift.", "No positive state was found to be stable in the gap (though +2 misses by under 0.01 eV). At a charge of −1 the hole has a wide orbital made of the band's own states, so that hole's energy is counted from the valence-band top, and moves with it from r²SCAN to HSE06.", "At a charge of −2, its 4 nearest Te (at first 2.46 Å away) move about 0.1 Å inwards. At a charge of −1, with one unpaired electron and 31% of the atoms' spin on two Te, its 4 nearest Te (at first 2.46 Å away) move about 0.1 Å inwards. At a charge of 0, its 4 nearest Te (at first 2.46 Å away) move by up to 0.4 Å inwards, and two Te have formed a bond of 2.82 Å.", "At a charge of +2 it or the atoms near it can rearrange, but the best such structure that was found misses being stable by 0.00 eV where it comes nearest: its 4 nearest Te (at first 2.46 Å away) move about 0.35 Å inwards, and 4 atoms have between them formed 2 Te–Te bonds of 2.82 to 2.85 Å.", "These energies put the crystal 15 meV per atom above its competing phases of other formulas, which is within the functional's error, so it is taken as level with them, which narrows the chemical potentials' range or fixes them.", "The following capture's numbers are only for information, and aren't settled, since a carrier has a wide orbital, which so small a cell confines. At a charge of −1 the defect can capture an electron from the conduction-band bottom, which frees 1.52 eV. The atoms then move, by 1.6 amu^½ Å in mass-weighted distance, and give 0.09 eV to phonons, so the emission peaks at 1.43 eV. Of that relaxation, 0.06 eV is the correction for the cell's size, mostly for the ions' polarisation beyond it. The motion and its forces are only those within the cell. They relax too little within the cell for the phonons' energy to be told from noise, but by a classical estimate the band is 0.16 eV wide at half its height at 300 K. As it came, that energy is 21 meV, for a Huang–Rhys factor of 4.4, which is only for information. The two states' parabolas cross 5.6 eV up, which is the classical barrier to capture without light. Any error in HSE06's gap passes into these energies.", "These further numbers aren't settled. A state at a charge of +1 isn't counted, since a carrier is too loosely held for this method to be trusted on its energy. If it is counted, then by r²SCAN+rVV10's own states, at +2, +1, 0, −1 and −2, (+1/0) lies 0.00 eV above the valence-band top. A carrier in a wide orbital is counted from its band edge there, and moves with it from r²SCAN to HSE06. The energy of so spread a hole depends on the cell. At its one k-point, the perfect crystal's highest filled level lies 0.12 eV below the valence-band top.", "With the Fermi level less than 0.76 eV below the conduction-band bottom its energy is below zero, so it would form until it had pushed the Fermi level back.", "The charge −1 is stable by only 0.08 eV, which is within this method's error, so it may not be stable at all."], "on_the_method": {"known_error": "This sort of defect wasn't checked systematically, but donors' levels deeper than 0.1 eV were 0.4 eV from measured ones on average, and anion vacancies' 0.6 eV; formation energies were 0.5 eV off for Schottky and Frenkel pairs, nearly all in halides, and a like calculation of neutral oxygen vacancies was 0.8 eV off."}}, "run_times": {"this_property": ["Our DFT code, r²SCAN single point, 2 runs (8 atoms): 8 s (36 k-points) and 11 s (147 k-points) on 4 vCPUs (AMD EPYC).", "Our DFT code, r²SCAN single point with band energies, 2 runs (8 atoms, 36 k-points): 7 s (bands at 3 k-points) and 16 s (bands at 39 k-points) on 4 vCPUs (AMD EPYC).", "Our DFT code, HSE06 single point with band energies (8 atoms, 75 k-points, bands at 2 k-points): 69 s on 16 vCPUs (AMD EPYC).", "Our DFT code, r²SCAN single point with band energies (8 atoms, 75 k-points, bands at 4 k-points): 9 s on 4 vCPUs (AMD EPYC).", "Our DFT code, r²SCAN DFPT Γ-point phonons, permittivity and Born charges with their ground state (8 atoms, 75 k-points, 6×6×6 k-mesh for the density and further k-points of its own for the field's response): 51 s on 16 vCPUs (AMD EPYC).", "pydefect, finite-size charge corrections, 26 runs: 2 to 3 s each on 4 vCPUs (AMD EPYC), summing to 53 s.", "Its runs, timed or not, include those on the perfect crystal, and any on an element, but not those behind its hull of competing phases."]}}